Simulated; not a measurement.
{"formula": "YScWO6", "space_group": "P-31c", "property": "spin–orbit splittings at the band edges", "method": {"name": "r²SCAN with spin–orbit coupling", "program": "dft", "known_error": "In our tests on 11 semiconductors with no atom heavier than tellurium, r²SCAN's split-off energies were typically 5% under the measured ones (in Carrier and Wei, arXiv:cond-mat/0403409), while its gaps are usually too narrow, and its spin splittings have had only one test against measurement (Sakano et al., arXiv:1205.3005)."}, "notes": ["The bands, and so the gap, were made self-consistent with spin–orbit coupling, with no atom moved.", "The crystal has an inversion, which with time reversal keeps every level twofold, so no band's spins are split.", "The remaining notes are on the crystal's structure and ground state.", "In a wide-gap oxide of Ti, V, Nb, Ta, Mo or W, the gap in r²SCAN is typically 0 to 15% below the measured edge of absorption, by our tests.", "With spin–orbit coupling a gap in r²SCAN is usually too narrow, so it needn't be nearer the real one than the gap without."], "values": {"r²SCAN_gap_without_the_coupling_eV": 3.77, "r²SCAN_gap_with_the_coupling_eV": 3.65, "valence_top_at": "M", "conduction_bottom_at": "Γ", "valence_spin_splitting_meV": 0, "valence_spin_splitting_coefficient_α_eV_Å": 0, "conduction_spin_splitting_meV": 0, "conduction_spin_splitting_coefficient_α_eV_Å": 0}, "structure": {"cell": {"a": 5.259, "c": 9.581}, "sites": [["Y", "2b", 0, 0, 0], ["Sc", "2c", "1/3", "2/3", 0.25], ["W", "2d", "2/3", "1/3", 0.25], ["O", "12i", 0.0248, 0.3685, 0.6385]], "relaxed_in": "r²SCAN", "starting_structure": "a calculated one from the Alexandria database"}, "ground_state": {"method": "r²SCAN", "program": "dft", "energy_above_hull_meV_per_atom": 33, "magnetic_order": "none"}, "notes_on_the_results": {"notes": ["Without the coupling, neither edge is a threefold level that lies clear of the other bands, so no split-off energy is given."]}, "run_times": {"this_property": ["r²SCAN+SOC single point with band energies (18 atoms, 48 k-points, with a search for the band edges over many further k-points): 15 s on 16 vCPUs (AMD EPYC)."]}}